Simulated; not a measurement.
{"formula": "Ta6SnSb", "space_group": "Pm-3", "property": "surface energy and work function", "of": {"face": "(1 0 0)", "terminations": ["Ta2Sb, with Ta at 1.32 Å beneath it as cut", "Ta, with Ta2Sn at 1.33 Å beneath it as cut"]}, "method": {"name": "r²SCAN on a slab", "program": "dft", "known_error": "In our r²SCAN tests, work functions were 0.2 eV too low on average and up to 0.7 (37 faces of 16 crystals), and five elements' mean surface energies within 21% of measurement; compounds' are untested."}, "notes": ["The surface stress is rough: in our test on one face of a metal, it went from 0.8 to 1.9 N/m with the mesh and the thickness.", "The cut breaks 32.3 Ta–Ta (2.63 to 3.23 Å), 14.3 Ta–Sb (2.95 Å) and 7.2 Ta–Sn (2.96 Å) bonds per nm², for the two new faces together.", "The slab's two sides differ, so its energy and stress are their means, and any pair of numbers is in the order of the terminations.", "The slab is bare and stoichiometric. A learned potential (PET-OMat) chose its cut and starting positions, from which r²SCAN relaxed it, with its middle held. A reconstruction may have been missed, and no other thickness was tried.", "The values leave out spin–orbit coupling."], "structure": {"cell": {"a": 5.282}, "sites": [["Ta", "6f", 0.2511, 0, 0.5], ["Sn", "1a", 0, 0, 0], ["Sb", "1b", 0.5, 0.5, 0.5]], "relaxed_in": "r²SCAN", "starting_structure": "a calculated one from the Open Quantum Materials Database", "slab": {"atoms": 24, "thickness_A": 15.8, "surface_cell": {"a": 5.28, "b": 5.28, "gamma": 90.0}}}, "values": {"mean_surface_energy_J_per_m2": 2.36, "work_function_eV": [4.06, 3.63], "mean_tensile_surface_stress_averaged_over_directions_N_per_m": 2.4, "outer_atoms_move_out_from_slab_middle_A": [{"Ta": -0.25, "Sb": 0.11}, {"Ta": -0.12}]}, "ground_state": {"method": "r²SCAN", "program": "dft", "energy_above_hull_meV_per_atom": 0, "magnetic_order": "none"}, "notes_on_the_results": {"notes": ["Another cut of this face gives 2.28 J/m²."]}, "run_times": {"this_property": ["The learned potential PET-OMat, first guess at the structure, which DFT may not use (8 atoms): 11 s on 4 vCPUs (AMD EPYC).", "The learned potential PET-OMat, screening and relaxations of candidate slabs, 3 runs (at most 112 atoms): from 54 s (1 face) to 98 s (9 faces) on 16 vCPUs (AMD EPYC), summing to 3.5 min.", "r²SCAN relaxation in a fixed cell, 5 runs (cell with vacuum): from 49 s (24 atoms, 35 k-points, 5 steps) to 3.8 min (48 atoms, 20 k-points, 9 steps) on 16 vCPUs (Intel Xeon), summing to 8.0 min.", "r²SCAN single point, 7 runs: from 33 s (16 atoms, 858 k-points) to 2.8 min (48 atoms, 66 k-points, cell with vacuum) on 16 vCPUs (Intel Xeon), summing to 10 min.", "r²SCAN single point, 3 runs (8 atoms): from 50 s (1,573 k-points) to 2.3 min (1,488 k-points) on 4 vCPUs (Intel Xeon), summing to 4.5 min.", "Together these used 6.1 vCPU-hours.", "These runs were for 5 cuts of its faces together."]}}